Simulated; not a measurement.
{"formula": "Na2AuP", "space_group": "Cmcm", "property": "electric field gradients and quadrupole couplings", "method": {"name": "r²SCAN", "program": "dft", "known_error": "These runs use's own PAW data, which differ from the ground state's."}, "notes": ["The gradients are for atoms at rest. Vzz is the tensor's principal value of largest size. A coupling is the size of eQVzz/h, for the isotope's tabulated quadrupole moment Q (Stone, IAEA, INDC(NDS)-0833, 2021).", "Spin–orbit coupling is left out, which can move the gradients at and beside Au. In our tests it moved some heavy elements' by next to nothing, and Bi's in Bi₂Se₃ by over half.", "The remaining notes are on the crystal's structure and ground state.", "With spin–orbit coupling a gap in r²SCAN is usually too narrow, so it needn't be nearer the real one than the gap without."], "structure": {"cell": {"a": 8.644, "b": 6.858, "c": 5.755}, "sites": [["Na", "8g", 0.1785, 0.3526, 0.25], ["Au", "4a", 0, 0, 0], ["P", "4c", 0, 0.7194, 0.25]], "relaxed_in": "r²SCAN", "starting_structure": "a calculated one, made by putting other elements into a structure from the Materials Project or the Crystallography Open Database and relaxing it with the learned potential PET-OMat"}, "values": {"sites": {"Na": {"Vzz_1e21_V_per_m2": -0.86, "asymmetry": 0.47, "isotope": "23Na", "quadrupole_coupling_size_MHz": 2.16, "highest_NQR_line_MHz": 1.12}, "Au": {"Vzz_1e21_V_per_m2": -53.6, "asymmetry": 0.38, "Vzz_axis": "towards a neighbouring P", "isotope": "197Au", "quadrupole_coupling_size_MHz": 709, "highest_NQR_line_MHz": 363}, "P": {"Vzz_1e21_V_per_m2": -3.11, "asymmetry": 0.43}}}, "ground_state": {"method": "r²SCAN", "program": "dft", "energy_above_hull_meV_per_atom": 0, "magnetic_order": "none"}, "notes_on_the_results": {"notes": ["By Löwdin's projections in the DFT code, Au's d orbitals hold 9.71 electrons, and dxy + dx²−y² − (dxz + dyz)/2 − dz² is +0.19, with z along the axis of Vzz. These counts move charge from anions to cations, so they compare only between sites with like neighbours, and to about 0.03 electron. A positive imbalance makes Vzz more positive, but uneven p orbitals, which aren't counted, often outweigh it.", "The gradient at Au is less sure than the known error says. Those of linear gold(I) were 11 to 38% too small, and those of square-planar gold(III) up to 1.9 mm/s off, most of all where the measured one is near zero.", "The remaining notes are on the crystal's structure and ground state.", "At its size, the gap in r²SCAN is typically 20 to 40% too narrow, by our tests, and can be under half the real one."]}, "run_times": {"this_property": ["r²SCAN single point with electric field gradients (8 atoms, 240 k-points): 10 s on 4 vCPUs (Intel Xeon).", "r²SCAN single point (8 atoms, 240 k-points): 29 s on 4 vCPUs (Intel Xeon).", "Together these used 2.6 vCPU-minutes."]}}